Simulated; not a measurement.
{"formula": "ZrAuZn4", "space_group": "P6/mmm", "property": "surface energy and work function", "of": {"face": "(0 0 0 1)", "terminations": ["Au, with 2 Zn at 1.47 Å beneath it as cut", "2 Zn, with Zr at 1.54 Å beneath it as cut"]}, "method": {"name": "r²SCAN on a slab", "program": "dft", "known_error": "In our r²SCAN tests, work functions were 0.2 eV too low on average and up to 0.7 (37 faces of 16 crystals), and five elements' mean surface energies within 21% of measurement; compounds' are untested."}, "notes": ["The surface stress is rough: in our test on one face of a metal, it went from 0.8 to 1.9 N/m with the mesh and the thickness.", "The cut breaks 37.6 Au–Zn (2.88 Å), 12.5 Zn–Zn (2.93 Å) and 6.3 Zr–Au (3.01 Å) bonds per nm², for the two new faces together.", "The slab's two sides differ, so its energy and stress are their means, and any pair of numbers is in the order of the terminations.", "The slab is bare and stoichiometric. A learned potential (PET-OMat) chose its cut and starting positions, from which r²SCAN relaxed it, with its middle held. A reconstruction may have been missed, and no other thickness was tried.", "The values leave out spin–orbit coupling."], "structure": {"cell": {"a": 4.291, "c": 6.012}, "sites": [["Zr", "1a", 0, 0, 0], ["Au", "1b", 0, 0, 0.5], ["Zn", "4h", "1/3", "2/3", 0.2559]], "relaxed_in": "r²SCAN", "starting_structure": "a calculated one from the Alexandria database", "slab": {"atoms": 18, "thickness_A": 18.0, "surface_cell": {"a": 4.29, "b": 4.29, "gamma": 120.0}}}, "values": {"mean_surface_energy_J_per_m2": 1.14, "work_function_eV": [3.88, 4.64], "mean_tensile_surface_stress_averaged_over_directions_N_per_m": -1.2, "outer_atoms_move_out_from_slab_middle_A": [{"Au": -0.3}, {"Zn": -0.14}]}, "ground_state": {"method": "r²SCAN", "program": "dft", "energy_above_hull_meV_per_atom": 13, "magnetic_order": "none"}, "notes_on_the_results": {"notes": ["Another cut of this face gives 1.08 J/m²."]}, "run_times": {"this_property": ["The learned potential PET-OMat, first guess at the structure, which DFT may not use (6 atoms): 6 s on 4 vCPUs (AMD EPYC).", "The learned potential PET-OMat, screening and relaxations of candidate slabs, 3 runs (at most 112 atoms): from 37 s (1 face) to 4.3 min (13 faces) on 16 vCPUs (AMD EPYC), summing to 5.8 min.", "r²SCAN relaxation in a fixed cell, 3 runs (cell with vacuum): from 54 s (18 atoms, 81 k-points, 5 steps) to 2.5 min (30 atoms, 36 k-points, 6 steps) on 4 vCPUs, summing to 5.1 min.", "r²SCAN relaxation in a fixed cell (24 atoms, 54 k-points, cell with vacuum, 5 steps): 35 s on 16 vCPUs (Intel Xeon).", "r²SCAN single point, 7 runs: from 9 s (6 atoms, 1,859 k-points) to 16 min (36 atoms, 104 k-points, cell with vacuum) on 4 vCPUs, summing to 25 min.", "r²SCAN single point (24 atoms, 117 k-points, cell with vacuum): 29 s on 16 vCPUs (Intel Xeon).", "Together these used 3.8 vCPU-hours.", "These runs were for 4 cuts of its faces together."]}}